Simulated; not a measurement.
{"formula": "LaIr3Ga2", "space_group": "P6/mmm", "property": "electric field gradients and quadrupole couplings", "method": {"name": "r²SCAN", "program": "dft", "known_error": "These runs use's own PAW data, which differ from the ground state's."}, "notes": ["The gradients are for atoms at rest. Vzz is the tensor's principal value of largest size. A coupling is the size of eQVzz/h, for the isotope's tabulated quadrupole moment Q (Stone, IAEA, INDC(NDS)-0833, 2021).", "Spin–orbit coupling is left out, which can move the gradients at and beside Ir. In our tests it moved some heavy elements' by next to nothing, and Bi's in Bi₂Se₃ by over half."], "caution": "Some of these results are doubtful; see the notes after them.", "values": {"sites": {"La": {"Vzz_1e21_V_per_m2": 6.5, "asymmetry": 0.0, "isotope": "139La", "quadrupole_coupling_size_MHz": 32.4, "highest_NQR_line_MHz": 6.93}, "Ir": {"Vzz_1e21_V_per_m2": -16.0, "asymmetry": 0.87, "Vzz_axis": "at right angles to c", "isotope": "191Ir", "quadrupole_coupling_size_MHz": 316, "highest_NQR_line_MHz": 177}, "Ga": {"Vzz_1e21_V_per_m2": -8.25, "asymmetry": 0.0, "isotope": "69Ga", "quadrupole_coupling_size_MHz": 34.1, "highest_NQR_line_MHz": 17.1}}}, "structure": {"cell": {"a": 5.628, "c": 3.863}, "sites": [["La", "1a", 0, 0, 0], ["Ir", "3g", 0.5, 0, 0.5], ["Ga", "2c", "1/3", "2/3", 0]], "relaxed_in": "r²SCAN", "starting_structure": "a calculated one, made by putting other elements into a structure from the Materials Project or the Crystallography Open Database and relaxing it with the learned potential PET-OMat"}, "ground_state": {"method": "r²SCAN", "program": "dft", "energy_above_hull_meV_per_atom": 0, "magnetic_order": "none"}, "notes_on_the_results": {"notes": ["At Ir, a coarser mesh of k-points changes the gradient by 7%.", "By Löwdin's projections in the DFT code, Ir's d orbitals hold 8.09 electrons, and dxy + dx²−y² − (dxz + dyz)/2 − dz² is +0.24, with z along the axis of Vzz. These counts move charge from anions to cations, so they compare only between sites with like neighbours, and to about 0.03 electron. A positive imbalance makes Vzz more positive, but uneven p orbitals, which aren't counted, often outweigh it.", "The gradient at Ir is less sure than the known error says.", "At La and Ga, a coarser mesh of k-points may change the gradient by up to a quarter, or by 0.04 × 10²¹ V/m² where it is small.", "Where the asymmetry is near 1, Vzz's sign and axis say little."]}, "run_times": {"this_property": ["r²SCAN single point with electric field gradients (6 atoms, 4,725 k-points): 54 s on 4 vCPUs (Intel Xeon).", "r²SCAN single point with electric field gradients on a coarser k-mesh as a check (6 atoms, 2,448 k-points): 30 s on 4 vCPUs (Intel Xeon).", "r²SCAN single point (6 atoms, 1,053 k-points): 17 s on 4 vCPUs (AMD EPYC).", "Together these used 6.7 vCPU-minutes."]}}